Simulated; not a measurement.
{"formula": "Rb3ScU2S6", "space_group": "C2/m", "property": "electric field gradients and quadrupole couplings", "method": {"name": "r²SCAN+rVV10", "program": "dft", "known_error": "In our tests on 74 crystals, none a known magnet or with a U, 83 quadrupole couplings lay typically 10% from the measured ones, but small ones can be far off, and in four salts with nearly degenerate d orbitals Fe's Mössbauer splittings were mostly 1.6 to 3 times too large."}, "notes": ["The gradients are for atoms at rest. Vzz is the tensor's principal value of largest size. A coupling is the size of eQVzz/h, for the isotope's tabulated quadrupole moment Q (Stone, IAEA, INDC(NDS)-0833, 2021). A site's number counts its element's sites in the structure's order.", "Spin–orbit coupling is left out, which can move the gradients at and beside U. In our tests it moved some heavy elements' by next to nothing, and Bi's in Bi₂Se₃ by over half.", "The remaining notes are on the crystal's structure and ground state.", "A partly filled 5f shell has several states in r²SCAN, and a calculation can end in one that is up to 0.1 eV per atom above the lowest, with another gap and another ranking of the magnetic orders.", "The ground state's moments on uranium are the spins alone, without the orbital moments that spin–orbit coupling brings. The real moments on uranium, and their order, may be quite different, or they may vanish.", "r²SCAN puts the filled 5f levels of uranium too high and the empty ones too low, which can close a gap, and then makes its magnetic order unreliable.", "r²SCAN+rVV10 can give a metal moments that are too large, or that the real one lacks, and can choose the wrong order."], "caution": "The crystal's structure or ground state is in some doubt; see the notes after the results.", "values": {"sites": {"Rb1": {"Vzz_1e21_V_per_m2": -7.26, "asymmetry": 0.05, "isotope": "87Rb", "quadrupole_coupling_size_MHz": 23.4, "highest_NQR_line_MHz": 11.7}, "Rb2": {"Vzz_1e21_V_per_m2": -7.0, "asymmetry": 0.01, "isotope": "87Rb", "quadrupole_coupling_size_MHz": 22.6, "highest_NQR_line_MHz": 11.3}, "Sc": {"Vzz_1e21_V_per_m2": 0.15, "asymmetry": 0.15, "Vzz_axis": "at 33° to its shortest bond (to S)", "isotope": "45Sc", "quadrupole_coupling_size_MHz": 0.822, "highest_NQR_line_MHz": 0.176}, "U": {"Vzz_1e21_V_per_m2": null}, "S1": {"Vzz_1e21_V_per_m2": 1.99, "asymmetry": 0.21, "isotope": "33S", "quadrupole_coupling_size_MHz": 3.34, "highest_NQR_line_MHz": 1.68}, "S2": {"Vzz_1e21_V_per_m2": 2.0, "asymmetry": 0.06, "isotope": "33S", "quadrupole_coupling_size_MHz": 3.36, "highest_NQR_line_MHz": 1.68}}}, "structure": {"cell": {"a": 7.015, "b": 12.134, "c": 7.975, "beta": 107.07}, "sites": [["Rb", "2a", 0, 0, 0], ["Rb", "4g", 0, 0.3311, 0], ["Sc", "2d", 0, 0.5, 0.5], ["U", "4h", 0, 0.1662, 0.5], ["S", "4i", 0.2488, 0, 0.6943], ["S", "8j", 0.2225, 0.3418, 0.6931]], "relaxed_in": "r²SCAN+rVV10", "starting_structure": "a calculated one from the Alexandria database"}, "ground_state": {"method": "r²SCAN+rVV10", "program": "dft", "energy_above_hull_meV_per_atom": 10, "magnetic_order": "ferromagnetic", "kind_of_order_is_decided_in_this_method": false}, "notes_on_the_results": {"notes": ["In 10²¹ V/m², Vzz comes out as +16.0 (asymmetry 0.07) at U. That isn't given as a value, since the f shell may be partly filled, and this calculation can't be relied on for which of its orbitals are filled.", "At Rb1, Rb2, S1 and S2, a coarser mesh of k-points may change the gradient by up to a quarter, or by 0.04 × 10²¹ V/m² where it is small.", "The gradients are those of the magnetic state, whose order, uneven filling of the orbitals or slight distortion can give a site a gradient or an asymmetry that the structure's symmetry forbids. Where it makes a site's atoms differ, the largest is given. Vzz runs from +1.94 to +2.00 at S2. An NQR line leaves out the hyperfine field of that order, which would split it.", "The remaining notes are on the crystal's structure and ground state.", "The magnetic order is undecided, since an order that lay near or below parallel spins in rougher runs has no final run on this structure.", "The ground state's bands, in r²SCAN+rVV10, touch or overlap only slightly, and that functional can close a real gap.", "Spin–orbit coupling takes the ground state's density of states at the Fermi level from 0.10 to 0.03 per eV per atom."]}, "run_times": {"this_property": ["r²SCAN+rVV10 single point with electric field gradients, with its SCF unconverged, 2 runs (24 atoms, spin-polarised): 7.8 min (140 k-points) and 35 min (315 k-points) on 16 vCPUs.", "r²SCAN+rVV10 single point with electric field gradients, 2 runs (24 atoms, spin-polarised): 31 min (140 k-points) and 47 min (315 k-points) on 32 vCPUs (Intel Xeon).", "Together these used 53 vCPU-hours."]}}